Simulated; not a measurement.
{"series": "adsorption of a growth species, as the face changes (reaction: As₄(g) → As₄*; crystal: Si; cover: none)", "what_changes": "the face", "about": "These values are gathered from the members' own records, and the series may have further members that aren't given here. A pair of members is compared in the methods that have both. The methods disagree on it if two put it in opposite orders, each by more than any stated margin, and it's otherwise too close to tell if one is within that margin. Signs are counted likewise. A percentage is null where the mean size is within the margin. Agreement between methods doesn't show that they're right.", "quantities": [{"quantity": "the adsorption energy, in eV", "methods_and_checks": ["Plane-wave PAW DFT on slabs in the DFT code, with no zero-point terms. A learned potential proposed the structures, r²SCAN+rVV10 converged them, and any other method is a single point on those. This sort of step hasn't been checked against measurements. Where 17 of our saddles' energies from the gas were set against experiments, mostly for small molecules on silicon and metals, r²SCAN+rVV10 was off by 0.38 eV on average (70% of their mean size), and too low in 16. On the same structures the error was 0.30 eV (55%) in rev-vdW-DF2, 0.28 eV (51%) in RPBE. RPBE has no dispersion term, so can put a state that dispersion binds, as it does a large adsorbed molecule, far too high. The methods' agreement is therefore also counted without it."], "members": [{"member": "(001)-2×1", "r²SCAN+rVV10": -1.32, "HSE06-D3(BJ)": -1.66, "rev-vdW-DF2": -1.31, "RPBE": -0.39}, {"member": "(111)-2×2 with adatoms", "note": "Its own record lists a doubt.", "r²SCAN+rVV10": -1.39, "HSE06-D3(BJ)": -1.87, "rev-vdW-DF2": -1.35, "RPBE": -0.42}], "agreement": {"margin": 0.03, "all methods but RPBE": {"on_each_member's_sign": {"agree": 2, "disagree": 0}, "on_each_pair's_order": {"agree": 1, "disagree": 0}}, "all methods": {"on_each_member's_sign": {"agree": 2, "disagree": 0}, "on_each_pair's_order": {"agree": 0, "disagree": 0, "too_close_to_tell": 1}}, "HSE06-D3(BJ) against r²SCAN+rVV10": {"on_each_member's_sign": {"agree": 2, "disagree": 0}, "on_each_pair's_order": {"agree": 1, "disagree": 0}, "mean_difference": -0.41, "mean_absolute_difference_as_percent_of_the_mean_size": 30.3, "mean_absolute_difference_in_changes_between_members_as_percent_of_their_mean_size": 200.0}, "rev-vdW-DF2 against r²SCAN+rVV10": {"on_each_member's_sign": {"agree": 2, "disagree": 0}, "on_each_pair's_order": {"agree": 1, "disagree": 0}, "mean_difference": 0.025, "mean_absolute_difference_as_percent_of_the_mean_size": 1.8, "mean_absolute_difference_in_changes_between_members_as_percent_of_their_mean_size": 42.9}, "RPBE against r²SCAN+rVV10": {"on_each_member's_sign": {"agree": 2, "disagree": 0}, "on_each_pair's_order": {"agree": 0, "disagree": 0, "too_close_to_tell": 1}, "mean_difference": 0.95, "mean_absolute_difference_as_percent_of_the_mean_size": 70.1, "mean_absolute_difference_in_changes_between_members_as_percent_of_their_mean_size": 57.1}}}]}